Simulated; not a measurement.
{"formula": "Cu2Ag7", "space_group": "I4/mmm", "property": "relaxed structure and formation energy", "method": {"name": "r²SCAN", "program": "dft", "known_error": "On alloys and other crystals with few anions or none in our tests, it missed measured formation enthalpies by 0.05 eV per atom and volumes by 1.5% on average. Its competing phases and elements may have used any of our builds. Put on one zero, their energies agreed within 0.13 meV per atom in nine of ten, but about one magnetic run in fifty ended in another state."}, "notes": ["A learned potential took the relaxation's first steps, and DFT finished it. No distortion of lower symmetry was looked for, except any that an order of spins or orbitals brings, so the crystal may be unstable against one.", "The hull is built from a list of measured and predicted phases of these elements, in the same method. Most of those were relaxed by a learned potential and then loosely by DFT, which in a few left the potential's cell as it was.", "In our tests the cohesive energies of 22 transition metals missed by 0.4 eV per atom on average, and a compound carries its elements' errors in proportion.", "The states at the Fermi level are averaged over about 0.1 eV.", "A label such as Ag1 counts that element's sites, in the structure's order.", "The formation energy is relative to fcc Cu and fcc Ag.", "Our list of phases has no other structure of this formula, so none was compared."], "values": {"formation_energy_eV_per_atom": 0.035, "energy_above_hull_meV_per_atom": 35, "cohesive_energy_eV_per_atom": 3.06, "band_gap_eV": 0.0, "states_at_fermi_level_per_eV_per_atom": 0.27, "unenhanced_sommerfeld_coefficient_mJ_per_K2_per_mol_of_atoms": 0.63, "density_g_per_cm3": 10.18, "volume_Å3_per_atom": 15.99, "magnetic_order": "none", "dimensions_of_bonding": 3, "is_polar": false, "nearest_neighbours_Å": {"Cu–Cu": 2.45, "Cu–Ag": 2.69, "Ag–Ag": 2.9}, "neighbours": {"Cu": "8 Cu (4 at 2.45 and 4 at 2.90 Å) and 4 Ag at 2.69 Å", "Ag1": "12 Ag at 2.90 Å [cuboctahedron]", "Ag2": "12 Ag (8 at 2.90 and 4 at 2.91 Å) [cuboctahedron]", "Ag3": "4 Cu at 2.69 Å and 8 Ag (4 at 2.90 and 4 at 2.91 Å)", "Ag4": "12 Ag at 2.90 Å [cuboctahedron]"}, "lowest_mixture_of_other_formulas": [{"formula": "Ag", "share_of_atoms": 0.778}, {"formula": "Cu", "share_of_atoms": 0.222}], "energy_above_that_mixture_meV_per_atom": 35}, "structure": {"cell": {"a": 2.896, "c": 34.328}, "sites": [["Cu", "4e", 0, 0, 0.2303], ["Ag", "2a", 0, 0, 0], ["Ag", "4e", 0, 0, 0.1196], ["Ag", "4e", 0, 0, 0.3203], ["Ag", "4e", 0, 0, 0.4402]], "relaxed_in": "r²SCAN", "before_relaxation": {"source": "a calculated one from the Open Quantum Materials Database", "space_group": "I4/mmm", "cell": {"a": 2.91, "c": 35.384}, "sites": [["Cu", "4e", 0, 0, 0.2299], ["Ag", "2a", 0, 0, 0], ["Ag", "4e", 0, 0, 0.1192], ["Ag", "4e", 0, 0, 0.321], ["Ag", "4e", 0, 0, 0.4405]]}}, "notes_on_the_results": {"notes": ["The relaxed crystal is itself among the listed phases, one from OQMD.", "No lower state came from starting with parallel spins."]}, "run_times": {"relaxation_and_ground_state": ["The learned potential PET-MAD, first guess at the structure, which DFT may not use (9 atoms): 16 s on 4 vCPUs (AMD EPYC).", "r²SCAN single point, 3 runs (9 atoms): from 14 s (81 k-points, spin-polarised) to 27 s (225 k-points, spin-polarised, light settings) on 4 vCPUs (Intel Xeon), summing to 55 s.", "r²SCAN single point, 2 runs (9 atoms): 12 s (576 k-points) and 13 s (225 k-points, spin-polarised, light settings) on 16 vCPUs.", "r²SCAN relaxation (9 atoms, 324 k-points, 6 steps): 10 s on 16 vCPUs (Intel Xeon).", "r²SCAN relaxation (9 atoms, 576 k-points, 4 steps): 33 s on 4 vCPUs (Intel Xeon Platinum 8488C).", "r²SCAN single point with band energies (9 atoms, 400 k-points, bands at 176 k-points): 37 s on 4 vCPUs (Intel Xeon Platinum 8375C).", "Together these used 19 vCPU-minutes."]}}